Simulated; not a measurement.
{"formula": "CaAg3Ge2", "space_group": "Immm", "property": "orbital make-up of the electronic states", "method": {"name": "r²SCAN, with Löwdin's projections of the states", "program": "our DFT code", "known_error": "In our tests on 61 crystals, our DFT code and VASP agreed within 0.05 eV on a centre and 1 point on a share nine times in ten, but another choice of orbitals often changes a share by 10 to 60% of itself, and typically moves a centre by 0.1 eV, or by 0.3 for an early metal's d and 0.7 for a metal's p."}, "notes": ["Our DFT code projects the states on free atoms' orbitals, made orthogonal by Löwdin's method, and our own script averages over energy, so counts and shares are approximate.", "A shell's centre is the mean energy of the middle 80% of its filled states, over all its element's atoms, and its marks are the means around their 10% and 90% points. Its count includes its share of the bonds, so a formally empty shell has one too.", "Energies are from the Fermi level, and states are counted down to −12 eV, or −17 for Ge 4s and Ge 4p. A shell may have gaps between its marks, so its centre is a mean and needn't be a level. Weight in a distant band can pull a mark far out, and the centre too.", "Densities of states are of both spins, and are converged to about 5%, except beside narrow peaks and in dips. Those at the Fermi level are averaged over about 0.1 eV, so beside a steep edge they take in its tail.", "The rest of the states lies in shells that aren't named, such as most elements' outer s, or in no orbital, as between the atoms. Most metals' empty p shells aren't projected on, so their neighbours' counts and shares take in part of that weight.", "The empty d shell of Ca is projected on for the shares, and not for the counts.", "The d shell of Ca is wide enough to take in part of the neighbours' states, so its weight at the Fermi level can be too high."], "values": {"filled_shells": {"Ag 4d": {"electrons_per_atom": 9.8, "centre_eV": -4.91, "lower_mark_eV": -5.7, "upper_mark_eV": -3.8}, "Ge 4s": {"electrons_per_atom": 1.6, "centre_eV": -8.48, "lower_mark_eV": -10.5, "upper_mark_eV": -2.6}, "Ge 4p": {"electrons_per_atom": 3.5, "centre_eV": -2.7, "lower_mark_eV": -5.8, "upper_mark_eV": -0.4}}, "states_at_the_fermi_level_per_eV_per_atom": 0.38, "mean_states_per_eV_per_atom_in_ranges_from_the_fermi_level": {"−1.5 to 0 eV": 0.43, "−0.3 to 0 eV": 0.43, "0 to 0.3 eV": 0.36, "0 to 1.5 eV": 0.22}, "shares_at_the_fermi_level_percent": {"Ge 4p": 58, "Ca 3d": 16, "Ag 4d": 12, "Ge 4s": 3, "the rest": 11}, "states_at_the_fermi_level_per_eV_per_atom_of_its_element": {"Ca 3d": 0.35, "Ag 4d": 0.088, "Ge 4s": 0.035, "Ge 4p": 0.66}}, "structure": {"cell": {"a": 4.423, "b": 7.903, "c": 13.667}, "sites": [["Ca", "4i", 0, 0, 0.1353], ["Ag", "4g", 0, 0.3293, 0], ["Ag", "8l", 0, 0.199, 0.3257], ["Ge", "4h", 0, 0.3453, 0.5], ["Ge", "4j", 0.5, 0, 0.3132]], "relaxed_in": "r²SCAN", "starting_structure": "a calculated one from the Alexandria database"}, "ground_state": {"method": "r²SCAN", "program": "our DFT code", "energy_above_hull_meV_per_atom": 127, "magnetic_order": "none"}, "notes_on_the_results": {"notes": ["Within 1.5 eV of the Fermi level the density of states, per eV and atom and averaged over about 0.1 eV, is highest (0.48) at −0.85 eV. Within 1.5 eV of the Fermi level it is lowest (0.12) at +1.40 eV."]}, "run_times": {"this_property": ["Our DFT code, r²SCAN single point with density of states, 2 runs (12 atoms, 9×9×9 k-mesh, 16×16×16 k-mesh for the density of states): 84 s to 1.8 min each on 16 vCPUs (Intel Xeon).", "Of these, the runs added for the analysis of the shells (methods run: r²SCAN) used 22 vCPU-minutes.", "Of these, the runs added for the analysis of the Fermi level (methods run: r²SCAN) used 29 vCPU-minutes.", "A calculation may also rest on runs that weren't added for it."]}}